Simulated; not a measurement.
{"formula": "CoMnCr2O6", "space_group": "R3", "property": "a calculation that gave no result", "of": {"calculation": "magnetocrystalline anisotropy", "settings": {"functional": "r2SCAN", "self-consistent": false}}, "method": {"name": "magnetocrystalline anisotropy, for the crystal as relaxed in r²SCAN+U (U = 2.3 eV on Co, 1.7 eV on Mn and 1 eV on Cr)", "program": "dft"}, "notes": ["The remaining notes are on the crystal's structure and ground state.", "In our tests on oxides, the gap in r²SCAN with a U missed measured ones by 0.5 eV on average, and was about as often too wide as too narrow.", "r²SCAN+U can choose the wrong magnetic order, or give one to a crystal that really has none."], "structure": {"cell": {"a": 4.991, "c": 13.526}, "sites": [["Co", "3a", 0, 0, 0], ["Mn", "3a", 0, 0, 0.486], ["Cr", "3a", 0, 0, 0.2886], ["Cr", "3a", 0, 0, 0.7948], ["O", "9b", 0.0157, 0.3003, 0.3919], ["O", "9b", 0.021, 0.6742, 0.5528]], "relaxed_in": "r²SCAN+U (U = 2.3 eV on Co, 1.7 eV on Mn and 1 eV on Cr)", "starting_structure": "a calculated one from the Alexandria database"}, "ground_state": {"method": "r²SCAN+U", "program": "dft", "energy_above_hull_meV_per_atom": 27, "magnetic_order": "ferrimagnetic"}, "notes_on_the_results": {"notes": ["The anisotropy is not settled, since the spins' response to spin–orbit coupling comes out unstable. An unstable response may be the method's fault, or the calculated collinear order may be no minimum."]}, "run_times": {"this_calculation": ["r²SCAN single point with force-theorem magnetic anisotropy, stopped by an error, 3 runs (10 atoms, 98 k-points, spin-polarised): 17 to 27 s each on 16 vCPUs (AMD EPYC), summing to 64 s."]}}